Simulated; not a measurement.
{"formula": "AsTeS2", "space_group": "P1", "property": "lattice thermal conductivity", "of": {"temperature_K": 600}, "method": {"name": "the phonons' Boltzmann equation with three-phonon, four-phonon and isotope scattering, and wave-like tunnelling between branches, on forces from r²SCAN+rVV10", "program": "The DFT code, phono3py 4.13 and FourPhonon 1.3, with our own scripts for the force constants", "known_error": "Our test against measurement left out runs that failed such a check."}, "notes": ["The crystal is taken as perfectly ordered, and any mixing of its elements on one kind of site, as in a solid solution, would usually lower the conductivity, and greatly if their masses differ widely.", "An element's sites are numbered in the order in which the structure lists them.", "Wavevectors q are in the reciprocal axes of the conventional cell.", "The values leave out spin–orbit coupling.", "The remaining notes are on the crystal's structure and ground state.", "Without spin–orbit coupling, a narrow gap in r²SCAN+rVV10 of a compound of Sb, Te, Hg or Tl can be too wide as well as too narrow."], "caution": "Some of these results are doubtful; see the notes after them.", "values": {"conductivity_W_per_m_K": null}, "structure": {"cell": {"a": 4.69, "b": 5.939, "c": 8.719, "alpha": 89.66, "beta": 103.19, "gamma": 80.17}, "sites": [["As", "1a", 0, 0, 0], ["As", "1a", 0.5466, 0.5729, 0.9032], ["Te", "1a", 0.1505, 0.0388, 0.4336], ["Te", "1a", 0.3268, 0.5675, 0.4662], ["S", "1a", 0.1591, 0.5255, 0.7042], ["S", "1a", 0.2487, 0.6364, 0.0786], ["S", "1a", 0.58, 0.9339, 0.8266], ["S", "1a", 0.7599, 0.0536, 0.1997]], "relaxed_in": "r²SCAN+rVV10", "starting_structure": "a calculated one from the Alexandria database"}, "ground_state": {"method": "r²SCAN+rVV10", "program": "dft", "energy_above_hull_meV_per_atom": 63, "magnetic_order": "none"}, "notes_on_the_results": {"notes": ["The conductivity isn't settled, since much of the heat would pass by tunnelling between modes, which this method overestimates in a crystal of weakly bound layers, chains or molecules.", "The solution itself came to 0.33 W/(m K), as a mean over directions. That and the figures below may be far off, and count as no values. The force constants were fitted to the forces in 296 randomly displaced supercells, with Born charges found by perturbation theory with r²SCAN.", "By direction, the solution came to 0.33 W/(m K) along a, 0.29 along b and 0.36 along c, and its principal values are 0.28, 0.33 and 0.37. The lowest lies 18° from the normal to a and c. The lowest isn't settled, since much of it is tunnelling between modes, which this method overestimates across weakly bound layers or chains.", "The heat capacity is 1.39 MJ/(m³ K). In displacements as large as classical thermal motion's, the cubic forces are 25% of the harmonic ones. The strongest bonds set that figure, which says little of a loosely held atom. Over all the modes, most of which carry little heat, the phonons' widths are on average 7.9% of their frequencies, and would be 5.2% without four-phonon scattering. Four-phonon collisions make 24% of the scattering of those that carry the heat.", "Half of the heat is carried by phonons below 22 cm⁻¹, and nine tenths below 150, in a spectrum that reaches 374 and whose widest gap runs from 181 to 282. Half is carried by free paths of over 2.4 nm, in modes that hold 2.0% of the heat capacity. Half is carried by phonons that are faster than 1.3 km/s, and half by those that live longer than 1.8 ps. These medians follow whichever modes still carry the heat, so more scattering can raise them.", "By frequency, in steps of 50 cm⁻¹ from zero, the shares of the heat are 74, 12, 3, 4, 0 and 2%, with 4% above 300. By branch, counted from the lowest at each wavevector, the first 6 carry 32, 21, 19, 3, 3 and 4%, and the other 18 together 18%.", "These are the 8 modes with the largest shares of the heat on this mesh of 1,485 wavevectors, each with its number of equivalent wavevectors, its frequency, speed and lifetime, and their joint share: branch 1 at q = (1/15, 0, 0), ×2, 3 cm⁻¹, 2.5 km/s, 20 ps, 3.0%; branch 1 at q = (1/15, 0, −1/9), ×2, 2 cm⁻¹, 2.7 km/s, 18 ps, 3.0%; branch 3 at q = (1/15, 0, 0), ×2, 10 cm⁻¹, 1.9 km/s, 14 ps, 1.3%; branch 3 at q = (0, 1/11, 0), ×2, 15 cm⁻¹, 2.8 km/s, 6.0 ps, 1.2%; branch 3 at q = (0, 0, 1/9), ×2, 11 cm⁻¹, 2.4 km/s, 8.6 ps, 1.0%; branch 2 at q = (0, 0, 1/9), ×2, 6 cm⁻¹, 1.7 km/s, 14 ps, 0.8%; branch 3 at q = (1/15, 0, −1/9), ×2, 14 cm⁻¹, 2.5 km/s, 5.9 ps, 0.8%; branch 1 at q = (0, 1/11, 0), ×2, 4 cm⁻¹, 1.3 km/s, 17 ps, 0.8%. The modes nearest Γ also stand for the longer waves that the mesh misses, so their shares, and those of the lowest frequencies, depend on the mesh. The four-phonon rates are sampled at random, so the lifetime and share of a mode that is scattered mostly that way can be far off.", "It would be 23% higher without four-phonon scattering, the same with one isotope of each element, and the same by relaxation times, which treat every collision as resisting the flow. Tunnelling between modes gives 43% of it, or 0.14 W/(m K), which is left out of the shares of the heat above. Our own correction for the longest sound waves, which phono3py's mesh samples poorly, gives 5% of the conductivity. In grains of 100 nm, whose walls scatter every phonon, it is 0.31 W/(m K), or 94% as much. Of the heat in those grains, tunnelling aside, half is carried below 24 cm⁻¹ and nine tenths below 154, and the lowest three branches carry 70%. Tunnelling isn't calculated again for the mean values without four-phonon scattering, with one isotope of each element and in grains, but is held at 0.14 W/(m K).", "By the fitted force constants, the lowest optical mode at Γ is 43 cm⁻¹, with 59% of its kinetic energy on Te (32% on Te1 and 27% on Te2), 23% on As (12% on As1 and 12% on As2) and 18% on S; and the lowest mode of the waves that double the cell, at q = (0, 1/2, 1/2), is 8 cm⁻¹, with 38% of its kinetic energy on As (20% on As2 and 17% on As1), 34% on S (10% on S4) and 29% on Te (17% on Te2 and 12% on Te1). Under 40 cm⁻¹ the fit can be off by tens of cm⁻¹, and can hide a weak instability.", "At 600 K its phonons are strongly damped. Heat then also shifts their frequencies, which is left out, and can change the value by a third or more.", "Its harmonic spectrum, by frozen waves, leaves it unsettled whether any mode is imaginary. The lowest came out at 6i cm⁻¹ at q = (0, 1/2, 1/2).", "The remaining notes are on the crystal's structure and ground state.", "The crystal's relaxation moved far from the starting structure.", "Started from a learned potential's guess instead, DFT relaxes the crystal into another form, with space group P1 and 29.14 Å³ per atom, which is 13 meV per atom lower, and which the energy above the hull doesn't count."]}, "run_times": {"this_property": ["Drawing of randomly displaced supercells: 3 s on 4 vCPUs (AMD EPYC).", "r²SCAN+rVV10 single point, 300 runs: from 10 s (40 atoms, 6 k-points) to 40 s (40 atoms, 24 k-points) on 16 vCPUs (AMD EPYC), summing to 1.7 h.", "r²SCAN DFPT permittivity and Born charges with their ground state (8 atoms, 108 k-points, 208-point k-mesh for the density and further k-points of its own for the field's response): 6.5 min on 4 vCPUs (Intel Xeon 6975P-C).", "phono3py and FourPhonon, phonon Boltzmann transport with three-phonon scattering and randomly sampled four-phonon processes, after a fit of force constants to given forces (8 atoms, 1,485 three-phonon q-points): 16 min on 16 vCPUs (Intel Xeon).", "Together these used 32 vCPU-hours."]}}